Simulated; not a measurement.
{"formula": "CaTbInBr6", "space_group": "P-31c", "property": "band gap", "method": {"name": "HSE06, without phonons or spin–orbit coupling", "program": "our DFT code", "known_error": "In our tests on six semiconductors with 4f electrons in the core, HSE06's gap was narrower than the measured one, mostly an edge of absorption, by 0.35 eV on average and by up to 0.6."}, "notes": ["Real 4f levels can lie within the gap, and absorb light below it.", "The gap with spin–orbit coupling isn't calculated, since our PAW files with 4f electrons in the core are only scalar-relativistic.", "Spin–orbit coupling, which is left out, may narrow this gap.", "The remaining notes are on the crystal's structure and ground state.", "Tb is calculated as trivalent, with its 4f electrons held in the core, so their moment and levels are left out. Its PAW file is pslibrary's, regenerated with an added f projector that was set by agreement with VASP."], "structure": {"cell": {"a": 7.363, "c": 13.575}, "sites": [["Ca", "2c", "1/3", "2/3", 0.25], ["Tb", "2d", "2/3", "1/3", 0.25], ["In", "2b", 0, 0, 0], ["Br", "12i", 0.0077, 0.3739, 0.63]], "relaxed_in": "r²SCAN+rVV10", "starting_structure": "a calculated one from the Alexandria database"}, "values": {"band_gap_eV": 3.76, "gap_type": "indirect", "valence_top_at": "Γ", "conduction_bottom_at": "M", "least_direct_gap_eV": 3.98, "least_direct_gap_at": "Γ", "band_gap_with_spin_orbit_eV": null}, "ground_state": {"method": "r²SCAN+rVV10", "program": "our DFT code", "energy_above_hull_meV_per_atom": 23, "band_gap_eV": 3.19, "magnetic_order_without_4f_moments": "none"}, "run_times": {"this_property": ["Our DFT code, HSE06 single point with band energies (18 atoms, 12 k-points, bands at 4 k-points): 3.4 min on 16 vCPUs (Intel Xeon)."]}}